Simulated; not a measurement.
{"formula": "Ba13Sn8Si6As22", "space_group": "I-42m", "property": "point defect", "of": {"defect": "Sn on Ba's site", "site": ["Ba", "16j", 0.1255, 0.367, 0.5844]}, "method": {"name": "HSE06 supercell at one k-point, with the atoms held where r²SCAN+rVV10 left them after a search in PBEsol, and corrected for its size", "program": "VASP 6.6.1, with our DFT code for the band gap and the permittivities, and pydefect 0.10.1 for the correction"}, "notes": ["Only the nearest neighbours are listed, so longer bonds may be left out."], "caution": "Some of these results are doubtful; see the notes after them.", "structure": {"cell": {"a": 14.488, "c": 13.624}, "sites": [["Ba", "2a", 0, 0, 0], ["Ba", "8i", 0.1675, 0.1675, 0.326], ["Ba", "16j", 0.1255, 0.367, 0.5844], ["Sn", "16j", 0.0497, 0.2279, 0.8334], ["Si", "4d", 0, 0.5, 0.25], ["Si", "8i", 0.0846, 0.0846, 0.5994], ["As", "4e", 0, 0, 0.2844], ["As", "8g", 0.1868, 0, 0.5], ["As", "8i", 0.1695, 0.1695, 0.9738], ["As", "8i", 0.1791, 0.1791, 0.6981], ["As", "16j", 0.0922, 0.3982, 0.3444]], "relaxed_in": "r²SCAN+rVV10", "starting_structure": "a measured one from the Crystallography Open Database"}, "values": {"host_band_gap_eV": 1.18, "stable_charges": [0], "further_charges_may_be_stable": true, "transition_levels": []}, "ground_state": {"method": "r²SCAN+rVV10", "program": "our DFT code", "energy_above_hull_meV_per_atom": 0, "magnetic_order": "none"}, "notes_on_the_results": {"notes": ["Charges from +2 to 0 were calculated, in a supercell of 49 atoms whose images lie 12.3 Å apart. There, at one mean-value k-point, away from Γ, VASP relaxed twelve defect structures with PBEsol, and then, with r²SCAN+rVV10, the best at each charge that the defect held. A relaxation stops, often at its first step in the second functional, once it is predicted to gain under 4 meV more in the first or 8 meV in the second, and that gain is counted. One that runs out of steps may have up to 50 meV left. The size correction (after Kumagai and Oba) uses a static permittivity taken as 20 to 23 by axis. In our DFT code's perturbation theory with r²SCAN a polar vibration is too near zero in frequency to fix the permittivity, and that vibration is taken as real and very soft. Of three sites it is on the one that is lowest at a charge of +2, by 0.20 and 0.22 eV in PBEsol. Its other charges were started only there, and on another site its levels may differ.", "VASP then ran HSE06 on one of the defect's structures and on the perfect cell, with the atoms held. Those are the states that were stable in r²SCAN or might become so, and the hybrid hasn't tested any other charge. The valence-band top is the perfect cell's highest level, moved by r²SCAN's step from its k-point to the true top, and the gap of 1.2 eV is HSE06's by our DFT code. These values leave out spin–orbit coupling, which narrows the ground state's gap by 0.02 eV.", "The defect is neutral at every Fermi level, with no level found in the gap. No positive state was found to be stable in the gap. No negative state was found to be stable in the gap.", "Counting from the valence-band top, the study from r²SCAN+rVV10's energies, in the same gap, has no level in the gap.", "At a charge of 0, it has 4 As at 2.85 to 3.04 Å, where Ba had 7 As at 3.23 to 3.61 Å, 1 Si at 3.48 Å and 1 Sn at 3.57 Å (of which 1 Sn is now 3.87 Å away, 1 Si is now 4.08 Å away and 3 As are now 3.53 to 4.39 Å away), and lies 0.7 Å off the site.", "No run was made at a negative charge, since the search stops where PBEsol shows no level of the defect's own for more electrons, so such a state isn't ruled out.", "The remaining notes are on the crystal's structure and ground state.", "At its size, the gap in r²SCAN+rVV10 is typically 20 to 40% too narrow, by our tests, and can be under half the real one."], "on_the_method": {"known_error": "This sort of defect wasn't checked systematically, but donors' levels deeper than 0.1 eV were 0.3 eV from measured ones on average, and anion vacancies' 0.5 eV."}}, "run_times": {"this_property": ["Our DFT code, r²SCAN single point (49 atoms, 2×2×2 k-mesh): 42 s on 4 vCPUs (AMD EPYC).", "Our DFT code, r²SCAN single point (49 atoms, 3×3×3 k-mesh): 23 s on 16 vCPUs (AMD EPYC).", "Our DFT code, r²SCAN single point with band energies, 4 runs (49 atoms): from 41 s (3×3×3 k-mesh, bands at 4 k-points) to 87 s (2×2×2 k-mesh, bands at 30 k-points) on 16 vCPUs, summing to 4.3 min.", "Our DFT code, HSE06 single point with band energies (49 atoms, 4 k-points, bands at 1 k-point): 15 min on 32 vCPUs (Intel Xeon).", "Our DFT code, r²SCAN DFPT Γ-point phonons, permittivity and Born charges with their ground state (49 atoms, 3×3×3 k-mesh, further k-points of its own for the field's response): 40 min on 16 vCPUs (Intel Xeon).", "Our DFT code, r²SCAN DFPT Γ-point phonons with their ground state (49 atoms, 4×4×4 k-mesh): 44 min on 16 vCPUs (Intel Xeon).", "pydefect, finite-size charge corrections, 7 runs: 2 to 3 s each on 4 vCPUs, summing to 16 s.", "Its runs, timed or not, include those on the perfect crystal, and the semilocal search for the defect's structures."]}}